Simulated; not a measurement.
{"capacitor": "A film of wurtzite GaN (0001), 8 cation planes thick, at the polar bulk's lattice, between WSi₂(110) electrodes", "model": "It's a periodic stack at 0 K, which starts as one domain with abrupt, coherent interfaces, though the search may move their outermost anions. One slab of the electrode joins the film's top to the next image's bottom, which shorts the capacitor. The cell's area is 78.9 Å², each plane has 9 of the film's cations, and the electrodes are strained onto it. Unless a change is named, the film starts stoichiometric, in whole bilayers. Polarisation is counted from the flat, layered form's, so it points to the metal-polar face.", "method": "Plane-wave PAW DFT in VASP 6.6.1 at 520 eV, with 2 irreducible k-points, Gaussian smearing of 0.15 eV and no spin. For each face the learned potential PET-MAD proposed structures, from a basin-hopping search of the registry and the outermost atoms' places, at one orientation of the electrode. Where it found several low ones, they were ranked by three DFT steps each, in a film of 6 cation planes whose middle was held as in the bulk. The whole stack's atoms and its third cell vector were then relaxed in r²SCAN+rVV10, with PET-MAD proposing the steps. Every other method is a single point on that structure. A barrier is the distance from the Fermi level to the film's band edge, extrapolated to its outermost cations along the straight line of the electrostatic potential at its middle's atoms, whose slope is the field. In a polar (001) fluorite that line is fitted with a tail from each face, which falls to 31% a plane, so its field is the one that the middle would have without the faces' distortions. r²SCAN+rVV10's edges are those of a crystal that repeats the film's middle, on a Γ-centred mesh and without spin–orbit coupling. Each other method's edges are those, moved by its difference from r²SCAN+rVV10 in the bulk. r²SCAN+rVV10, PBEsol, LDA and RPBE, whose gaps are too small, are each self-consistent in the whole stack. The values with HSE06's edges keep r²SCAN+rVV10's potential and Fermi level in the stack. The polarisation is the Berry phase of the crystal that repeats the middle, and the displacement field adds the electrons' response to the film's field, by PBEsol's optical permittivity. A layer's offset is null where it lacks a fifth or more of the bulk's anions. A contact is a pair within 1.2 times the sum of its covalent radii, and isn't a bond where anions lie between two metals.", "known_errors": "These ideal interfaces miss our marks against measured ones, which are rough, oxidised and full of defects. Our 52 barriers with HSE06's edges are a mean of 0.6 eV (28%) off, counting three that we couldn't calculate as wholly wrong, and their changes between electrodes 0.47 eV (94%), with 71% of signs right. In GaN the Fermi level always came out too near the valence band, by up to 1.2 eV. In our own tests, HSE06 in the whole stack differed from its edges alone by a mean of 0.15 eV, and by up to 0.7 (25%). An electrode twice as thick moved two stacks' barriers by up to 0.07 eV (3%), and Quantum ESPRESSO matched VASP's PBEsol barriers to a mean of 0.01 eV (under 1%). The barriers' changes on switching also miss our mark. Eight are a mean of 0.7 eV (130%) from measured ones, which is worse than guessing no change. SrRuO₃'s screening length on BaTiO₃ is 2.1 and 3.4 times two measured ones. An electrode twice as thick moved two stacks' changes by 0.05 eV (14 and 10%). Faces of nearly the same energy can have very different barriers, and the search can miss a lower one. Between HfO₂, Hf₀.₅Zr₀.₅O₂ and ZrO₂ on one electrode, beyond the usual shift between those films, 30% of the barriers differed by over 0.25 eV (14% of their mean), and the worst by 2.5 eV, which can reverse the change on switching. So such a difference may come from the face that was found, and not from the film or electrode.", "doubts": ["The electrode is strained by up to 6.1%.", "Some of these results are doubtful; see the notes after them."], "the_film's_bulk": {"lattice": "stress-free", "atoms_in_its_cell": 4, "that_cell's_r²SCAN+rVV10_edges_A": [3.181, 3.181, 5.181], "angles_deg": [90.0, 90.0, 120.0], "gaps_eV": {"r²SCAN+rVV10": 2.32, "PBEsol": 1.91, "LDA": 1.96, "RPBE": 2.01, "TASK": 3.0, "HSE06": 3.25}, "the_polar_phase's_r²SCAN+rVV10_polarisation_across_the_film_uC_per_cm2": 133.9, "its_PBEsol_optical_permittivity": 5.9}, "the_electrodes": {"crystal": "tetragonal WSi₂", "face": "WSi₂(110)", "r²SCAN+rVV10_bulk_a_b_c_A": [3.205, 3.205, 7.793], "principal_strains_to_fit_the_film_percent": [6.1, 5.3], "atomic_planes": 5, "atoms_in_its_first_plane": {"W": 4, "Si": 8}}, "on_switching": {"about": "The downward state is the upward one inverted. Each polarity has its own lowest interfaces, so these include any change in their bonding or registry, which a real electrode may not follow. The effective screening length is ε₀ times the barrier's change over the displacement field's, and is negative where that bonding outweighs the imperfect screening."}, "polarised_upwards": {"outcome": "It stays polar, with 101% of the bulk's polarisation across its middle.", "between_the_outermost_cation_planes_A": 18.2, "barriers_at_the_bottom_and_top_eV": {"HSE06's edges on r²SCAN+rVV10's line-up": {"for_electrons": [0.86, 1.78], "for_holes": [2.37, 1.45]}, "r²SCAN+rVV10": {"for_electrons": [0.49, 1.41], "for_holes": [1.81, 0.89]}, "PBEsol": {"for_electrons": [0.28, 1.12], "for_holes": [1.61, 0.77]}, "LDA": {"for_electrons": [0.33, 1.17], "for_holes": [1.62, 0.78]}, "RPBE": {"for_electrons": [0.34, 1.2], "for_holes": [1.66, 0.8]}, "PBEsol_on_a_finer_k-mesh": {"for_electrons": [0.29, 1.11], "for_holes": [1.59, 0.78]}}, "r²SCAN+rVV10_in_the_middle": {"upward_polarisation_of_its_structure_at_no_field_uC_per_cm2": 135.8, "upward_displacement_field_uC_per_cm2": 138.4, "strain_across_the_film_percent": 0.0}, "r²SCAN+rVV10_cation_planes_from_the_bottom": {"height_A": [0.0, 2.6, 5.19, 7.77, 10.37, 12.96, 15.56, 18.2], "cations'_offset_above_their_layer's_anions_A": [0.66, 0.65, 0.65, 0.65, 0.65, 0.65, 0.65, 0.7], "that_offset_in_the_bulk_A": [0.64, 0.64, 0.64, 0.64, 0.64, 0.64, 0.64, 0.64], "states_at_the_Fermi_level_per_eV_and_cation": [0.017, 0.0014, 0.00024, 0.00011, 0.00041, 0.0024, 0.017, 0.05], "cations'_mean_Bader_charge_e": [1.6, 1.6, 1.62, 1.62, 1.62, 1.62, 1.61, 1.27]}, "r²SCAN+rVV10_interfaces": {"bottom": {"outermost_cations_to_the_electrode's_first_plane_A": 2.76, "that_plane's_buckling_A": 1.36, "outermost_non-metals'_heights_beyond_those_cations_A": {"N": [0.37, 0.57, 0.6, 0.61, 0.65, 0.72, 0.73, 0.79, 0.85]}, "contacts_from_the_film_to_the_electrode": [{"pair": "N–Si", "per_nm2": 6.3, "shortest_and_mean_A": [1.78, 1.81]}, {"pair": "N–W", "per_nm2": 5.1, "shortest_and_mean_A": [2.29, 2.3]}, {"pair": "Ga–W", "per_nm2": 6.3, "shortest_and_mean_A": [3.1, 3.25]}], "Bader_charge_of_the_electrode's_nearer_half_e_per_nm2": 5.4, "outermost_non-metals'_mean_Bader_charges_e": {"N": -1.69}, "search": "PET-MAD relaxed 192 structures, and DFT tried 4. In J/m² over the chosen one they had 0.07, 0.00, 0.09, 0.24 in r²SCAN+rVV10, roughly, and -0.01, 0.00, 0.09, 0.15 on PET-MAD."}, "top": {"outermost_cations_to_the_electrode's_first_plane_A": 2.46, "that_plane's_buckling_A": 0.39, "outermost_non-metals'_heights_beyond_those_cations_A": {"N": [-0.79, -0.77, -0.77, -0.7, -0.69, -0.66, -0.64, -0.64, -0.62]}, "contacts_from_the_film_to_the_electrode": [{"pair": "Ga–Si", "per_nm2": 2.5, "shortest_and_mean_A": [2.42, 2.45]}, {"pair": "Ga–W", "per_nm2": 8.9, "shortest_and_mean_A": [2.59, 2.92]}], "Bader_charge_of_the_electrode's_nearer_half_e_per_nm2": -0.86, "outermost_non-metals'_mean_Bader_charges_e": {"N": -1.57}, "search": "PET-MAD relaxed 192 structures, and DFT tried 3. In J/m² over the chosen one they had 0.00, 0.08, 0.42 in r²SCAN+rVV10, roughly, and 0.00, 0.11, 0.26 on PET-MAD."}}, "r²SCAN+rVV10_structure": {"formula": "Ga72N72W20Si40", "cell_A": [[9.544, 0.0, 0.0], [-4.772, 8.265, 0.0], [-4.419, 2.582, 32.301]], "only_these_atoms_are_printed": "those from 0.7 Å inside the outermost cations' planes to 3.7 Å outside", "atoms_x_y_z_A": "Si 1.60 1.82 -3.51; Si 2.87 5.34 -3.15; Si 5.08 6.56 -3.12; W 0.67 4.02 -2.95; W -2.28 7.88 -2.93; W 2.81 7.91 -2.92; W 5.14 4.00 -2.92; Si -0.66 1.84 -2.38; Si -1.84 4.15 -2.36; Si 3.82 1.81 -2.34; Si 0.25 7.75 -2.33; Si 6.36 1.82 -2.15; N 1.46 4.53 -0.85; N -3.03 7.42 -0.79; N 3.16 7.37 -0.73; N 4.80 4.57 -0.72; N -0.07 1.80 -0.65; N 3.27 1.89 -0.61; N -1.64 4.56 -0.60; N 0.08 7.37 -0.57; N 6.37 1.83 -0.37; Ga 3.13 5.48 -0.20; Ga -4.73 8.20 -0.11; Ga 1.57 2.75 -0.10; Ga -3.21 5.58 -0.08; Ga -0.01 5.49 -0.04; Ga 3.24 0.03 0.05; Ga 1.68 8.23 0.15; Ga 4.79 2.85 0.15; Ga -1.58 2.76 0.17; N -1.59 2.78 17.50; N -4.76 8.25 17.51; N 1.58 2.74 17.54; N 3.21 0.02 17.56; N 0.04 5.53 17.57; N 6.32 5.49 17.58; Ga 3.20 3.68 18.07; Ga 7.95 0.92 18.09; Ga 4.84 0.95 18.20; Ga 1.68 6.47 18.21; Ga 6.31 3.62 18.23; Ga 4.68 6.40 18.23; Ga 1.59 0.90 18.24; Ga -0.01 3.69 18.24; Ga -1.59 6.43 18.31; Si 7.91 1.02 20.51; Si 3.15 3.72 20.55; Si 0.70 7.75 20.56; Si -1.60 3.74 20.61; Si -3.94 7.83 20.61; Si 5.51 5.11 20.63; Si 3.09 0.96 20.64; Si 0.70 5.09 20.65; W 3.13 6.45 20.75; W 5.52 2.35 20.76; W 0.75 2.35 20.80; W -1.63 6.45 20.90"}}, "notes_on_the_results": {"doubts": ["In this stack, the bottom electrode's plane 1, counted from the film, rearranged, with atoms 0.9 Å (rms) from its crystal's sites.", "In this stack, the top electrode's plane 1, counted from the film, slid over the next by 2.4 Å, out of its crystal's stacking.", "In this stack, in PBEsol a band edge at a face is within 0.3 eV of the Fermi level or past it, which may pin that method there."]}, "run_times": ["r²SCAN+rVV10 relaxation of the film's bulk crystal in VASP (4 atoms): 376 s on 32 vCPUs (AMD EPYC).", "r²SCAN+rVV10, PBEsol, LDA, RPBE, TASK band edges of the film's bulk crystal in VASP (4 atoms): 32 s on 32 vCPUs (AMD EPYC).", "HSE06 band edges of the film's bulk crystal in VASP (4 atoms): 191 s on 32 vCPUs (AMD EPYC).", "r²SCAN+rVV10 Berry phases and PBEsol optical permittivity of the film's bulk crystal in VASP (4 atoms): 230 s on 32 vCPUs (AMD EPYC).", "r²SCAN+rVV10 relaxation of an electrode's bulk crystal in VASP (6 atoms): 1,018 s on 16 vCPUs (AMD EPYC).", "search for an interface's structure with the learned potential PET-MAD, 2 runs (132 atoms): 716 to 802 s each on 32 vCPUs (AMD EPYC).", "first relaxation of a capacitor with the learned potential PET-MAD, 7 runs (168 to 204 atoms): 18 to 51 s each on 8 vCPUs (AMD EPYC).", "r²SCAN+rVV10 relaxation of a capacitor in VASP, with steps from PET-MAD, 7 runs (168 to 204 atoms): 2,003 to 7,067 s each on 32 vCPUs (AMD EPYC, Intel Xeon).", "r²SCAN+rVV10 single point of a capacitor in VASP, with Bader charges by critic2 (204 atoms): 1,673 s on 32 vCPUs (Intel Xeon).", "PBEsol, LDA, RPBE single points of a capacitor in VASP (204 atoms): 1,868 s on 32 vCPUs (AMD EPYC).", "PBEsol single point of a capacitor in VASP (204 atoms): 1,718 s on 32 vCPUs (AMD EPYC).", "r²SCAN+rVV10 single point of a capacitor with spin in VASP (204 atoms): 3,676 s on 32 vCPUs (AMD EPYC).", "single points of a capacitor in VASP, with no result: 3,909 s on 32 vCPUs (AMD EPYC).", "r²SCAN+rVV10 band edges and Berry phase of a crystal that repeats the film's middle in VASP (4 atoms): 38 s on 32 vCPUs (AMD EPYC)."]}